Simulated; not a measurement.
{"formula": "PrFe2Ga8", "space_group": "Pbam", "property": "relaxed structure and formation energy", "method": {"name": "r²SCAN", "program": "our DFT code", "known_error": "On magnetic metals in our tests, it missed measured formation enthalpies by 0.08 eV per atom and volumes by 2% on average. Its competing phases and elements may have used any of our builds. Put on one zero, their energies agreed within 0.13 meV per atom in nine of ten, but about one magnetic run in fifty ended in another state."}, "notes": ["A learned potential took the relaxation's first steps, and DFT finished it. No distortion of lower symmetry was looked for, except any that an order of spins or orbitals brings, so the crystal may be unstable against one.", "The hull is built from a list of measured and predicted phases of these elements, in the same method. Most of those were relaxed by a learned potential and then loosely by DFT, which in a few left the potential's cell as it was.", "The states at the Fermi level are averaged over about 0.1 eV.", "A label such as Fe1 counts that element's sites, in the structure's order.", "The formation energy is relative to double hcp Pr, ferromagnetic bcc Fe and α-Ga.", "Our list of phases has no other structure of this formula, so none was compared.", "Pr is calculated as trivalent, with its 4f electrons held in the core, so their moment and levels are left out. Its PAW file is pslibrary's, regenerated with an added f projector that was set by agreement with VASP.", "Holding 4f in the core leaves false steps in formation energy from one lanthanide to the next. The energy above the hull mostly cancels these steps. r²SCAN puts the magnetic metals Cr, Fe and Co too low in energy beside many of their compounds, so one that has been made can seem unstable, most of all where that element is among its competing phases. In our tests, the formation energies of CoSb, Co₂P, Zr₂Co, HfCo₂, FeGe, FeSi and Cr₃Si lay about 0.1 to 0.2 eV per atom above measured ones, but those of Pt's alloys with Cr or Fe (CrPt₃, FePt, FePt₃ and Fe₃Pt) lay about as far below. A frozen 4f shell overstates the lanthanides' contraction.", "r²SCAN can give a metal moments that are too large, or that the real one lacks, and can choose the wrong order."], "structure": {"cell": {"a": 12.431, "b": 14.302, "c": 4.083}, "sites": [["Pr", "4g", 0.1558, 0.1805, 0], ["Fe", "4g", 0.0314, 0.5868, 0], ["Fe", "4g", 0.1496, 0.9014, 0], ["Ga", "2a", 0, 0, 0], ["Ga", "2d", 0, 0.5, 0.5], ["Ga", "4g", 0.097, 0.7432, 0], ["Ga", "4g", 0.1678, 0.4529, 0], ["Ga", "4h", 0.0253, 0.8666, 0.5], ["Ga", "4h", 0.0495, 0.3194, 0.5], ["Ga", "4h", 0.1635, 0.6202, 0.5], ["Ga", "4h", 0.1699, 0.0075, 0.5], ["Ga", "4h", 0.2369, 0.8259, 0.5]], "relaxed_in": "r²SCAN", "before_relaxation": {"source": "a calculated one from the Materials Project", "space_group": "Pbam", "cell": {"a": 12.64, "b": 14.308, "c": 4.056}, "sites": [["Pr", "4g", 0.1572, 0.181, 0], ["Fe", "4g", 0.0338, 0.5909, 0], ["Fe", "4g", 0.152, 0.9031, 0], ["Ga", "2a", 0, 0, 0], ["Ga", "2d", 0, 0.5, 0.5], ["Ga", "4g", 0.0983, 0.7455, 0], ["Ga", "4g", 0.164, 0.4539, 0], ["Ga", "4h", 0.0251, 0.8661, 0.5], ["Ga", "4h", 0.0484, 0.3183, 0.5], ["Ga", "4h", 0.1635, 0.6211, 0.5], ["Ga", "4h", 0.1687, 0.0087, 0.5], ["Ga", "4h", 0.2387, 0.8264, 0.5]]}}, "values": {"formation_energy_eV_per_atom": -0.277, "energy_above_hull_meV_per_atom": 25, "band_gap_eV": 0.0, "states_at_fermi_level_per_eV_per_atom": 0.23, "unenhanced_sommerfeld_coefficient_mJ_per_K2_per_mol_of_atoms": 0.53, "density_g_per_cm3": 7.41, "volume_Å3_per_atom": 16.5, "magnetic_order_without_4f_moments": "antiferromagnetic", "kind_of_order_is_decided_in_this_method": true, "net_moment_without_4f_moments_μB_per_formula_unit": 0.0, "dimensions_of_bonding": 3, "is_polar": false, "nearest_neighbours_Å": {"Fe–Ga": 2.33, "Ga–Ga": 2.63, "Pr–Ga": 3.11}, "neighbours": {"Pr": "13 Ga at 3.11 to 3.33 Å", "Fe1": "9 Ga at 2.38 to 2.66 Å and 1 Fe at 2.60 Å", "Fe2": "9 Ga at 2.33 to 2.61 Å", "Ga1 and Ga3": "2 Fe at 2.33 to 2.38 Å (176 to 180° apart), 8 Ga at 2.81 to 2.94 Å and 2 Pr at 3.20 to 3.33 Å [distorted cuboctahedron]", "Ga2": "4 Fe at 2.42 Å and 8 Ga (2 at 2.65, 2 at 2.66 and 4 at 3.00 Å)", "Ga4": "3 Fe (1 at 2.39, 1 at 2.54 and 1 at 2.56 Å) and 10 Ga at 2.97 to 3.16 Å", "Ga5, Ga6, Ga8 and Ga9": "2 Fe at 2.55 to 2.64 Å, 8 Ga at 2.63 to 3.16 Å and 2 Pr at 3.11 to 3.21 Å", "Ga7": "8 Ga at 2.63 to 3.15 Å, 2 Fe at 2.66 Å and 2 Pr at 3.16 Å"}, "shortest_distances_of_other_pairs_Å": {"Pr–Fe": 3.97}, "lowest_mixture_of_other_formulas": [{"formula": "FeGa3", "space_group": "P4_2/mnm", "share_of_atoms": 0.582, "formation_energy_eV_per_atom": -0.103, "structure_is_from": "the Materials Project"}, {"formula": "Pr3Ga8", "space_group": "Immm", "share_of_atoms": 0.333, "formation_energy_eV_per_atom": -0.698, "structure_is_from": "Alexandria"}, {"formula": "Fe3Ga4", "space_group": "C2/m", "share_of_atoms": 0.085, "formation_energy_eV_per_atom": -0.113, "structure_is_from": "the Materials Project"}], "energy_above_that_mixture_meV_per_atom": 25}, "notes_on_the_results": {"notes": ["The relaxed crystal is itself among the listed phases, one from the Materials Project, and the Materials Project or the COD lists a sample in its space group."]}, "run_times": {"relaxation_and_ground_state": ["The learned potential PET-OMat, first guess at the structure, which DFT may not use (44 atoms): 9 s on 4 vCPUs (Intel Xeon).", "Our DFT code, r²SCAN single point, 50 runs: from 24 s (44 atoms, 60 k-points, light settings) to 21 min (44 atoms, 60 k-points, spin-polarised, light settings) on 16 vCPUs, summing to 3.4 h.", "Our DFT code, r²SCAN relaxation, 5 runs (spin-polarised): from 2.4 min (44 atoms, 81 k-points, 6 steps) to 4.6 min (88 atoms, 45 k-points, 5 steps) on 16 vCPUs (Intel Xeon), summing to 16 min.", "Our DFT code, r²SCAN single point (44 atoms, 60 k-points, spin-polarised, light settings): 15 min on 16 vCPUs (Intel Xeon).", "Our DFT code, r²SCAN single point, 2 runs (44 atoms, 60 k-points, spin-polarised, light settings): 19 to 35 min each on 32 vCPUs (Intel Xeon).", "Our DFT code, r²SCAN single point, with its SCF unconverged, 2 runs (44 atoms, 60 k-points, spin-polarised, light settings): 30 to 34 min each on 16 vCPUs (Intel Xeon).", "Our DFT code, r²SCAN single point with band energies (88 atoms, 72 k-points, bands at 54 k-points, spin-polarised): 15 min on 16 vCPUs (Intel Xeon).", "Together these used 113 vCPU-hours."]}}